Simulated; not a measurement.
{"formula": "C4H8Br4STe", "space_group": "P-1", "property": "electric field gradients and quadrupole couplings", "method": {"name": "r²SCAN+rVV10", "program": "dft", "known_error": "In our tests on 74 crystals, 83 quadrupole couplings of various elements lay typically 10% from the measured ones, and within 25% four times in five, though small ones can be far off."}, "notes": ["The gradients are for atoms at rest. Vzz is the tensor's principal value of largest size. A coupling is the size of eQVzz/h, for the isotope's tabulated quadrupole moment Q (Stone, IAEA, INDC(NDS)-0833, 2021). A site's number counts its element's sites in the structure's order.", "Spin–orbit coupling is left out, which can move the gradients at and beside Te. In our tests it moved some heavy elements' by next to nothing, and Bi's in Bi₂Se₃ by over half.", "Our tests had no ²H. Where water or a CH₃, NH₃ or NH₄ group turns, a measured coupling is an average, and can be far smaller.", "The remaining notes are on the crystal's structure and ground state.", "In a crystal of molecules, the gap in r²SCAN+rVV10 was typically 35 to 45% narrower than by G₀W₀ in our tests.", "With spin–orbit coupling a gap in r²SCAN+rVV10 is usually too narrow, so it needn't be nearer the real one than the gap without."], "caution": "Some of these results are doubtful; see the notes after them.", "structure": {"cell": {"a": 8.493, "b": 8.588, "c": 8.747, "alpha": 71.33, "beta": 86.51, "gamma": 72.56}, "sites": [["C", "2i", 0.0009, 0.1205, 0.1592], ["C", "2i", 0.0129, 0.2485, 0.2419], ["C", "2i", 0.1826, 0.8527, 0.8653], ["C", "2i", 0.2596, 0.8563, 0.7029], ["H", "2i", -0.0107, 0.3786, 0.1571], ["H", "2i", 0.0612, -0.0109, 0.2359], ["H", "2i", 0.0644, 0.1433, 0.0455], ["H", "2i", 0.1299, 0.2138, 0.3076], ["H", "2i", 0.2059, 0.9525, 0.9048], ["H", "2i", 0.2388, 0.7287, 0.9561], ["H", "2i", 0.2379, 0.9872, 0.6205], ["H", "2i", 0.3914, 0.7901, 0.7099], ["Te", "2i", 0.3567, 0.4008, 0.6876], ["S", "2i", 0.1502, 0.7517, 0.6106], ["Br", "2i", 0.085, 0.325, 0.6935], ["Br", "2i", 0.3516, 0.4813, 0.3374], ["Br", "2i", 0.3515, 0.3654, 0.9902], ["Br", "2i", 0.453, 0.9138, 0.2735]], "relaxed_in": "r²SCAN+rVV10", "starting_structure": "a measured one from the Crystallography Open Database"}, "values": {"sites": {"C1": {"Vzz_1e21_V_per_m2": 1.22, "asymmetry": 0.59}, "C2": {"Vzz_1e21_V_per_m2": 3.33, "asymmetry": 0.13}, "C3": {"Vzz_1e21_V_per_m2": 1.18, "asymmetry": 0.78}, "C4": {"Vzz_1e21_V_per_m2": 3.51, "asymmetry": 0.15}, "H1": {"Vzz_1e21_V_per_m2": 2.72, "asymmetry": 0.04, "isotope": "2H", "quadrupole_coupling_size_MHz": 0.188, "highest_NQR_line_MHz": 0.143}, "H2": {"Vzz_1e21_V_per_m2": 2.7, "asymmetry": 0.02, "isotope": "2H", "quadrupole_coupling_size_MHz": 0.187, "highest_NQR_line_MHz": 0.141}, "H3": {"Vzz_1e21_V_per_m2": 2.75, "asymmetry": 0.02, "isotope": "2H", "quadrupole_coupling_size_MHz": 0.19, "highest_NQR_line_MHz": 0.144}, "H4": {"Vzz_1e21_V_per_m2": 2.76, "asymmetry": 0.03, "isotope": "2H", "quadrupole_coupling_size_MHz": 0.191, "highest_NQR_line_MHz": 0.145}, "H5": {"Vzz_1e21_V_per_m2": 2.77, "asymmetry": 0.02, "isotope": "2H", "quadrupole_coupling_size_MHz": 0.191, "highest_NQR_line_MHz": 0.144}, "H6": {"Vzz_1e21_V_per_m2": 2.72, "asymmetry": 0.02, "isotope": "2H", "quadrupole_coupling_size_MHz": 0.188, "highest_NQR_line_MHz": 0.142}, "H7": {"Vzz_1e21_V_per_m2": 2.74, "asymmetry": 0.04, "isotope": "2H", "quadrupole_coupling_size_MHz": 0.189, "highest_NQR_line_MHz": 0.144}, "H8": {"Vzz_1e21_V_per_m2": 2.75, "asymmetry": 0.03, "isotope": "2H", "quadrupole_coupling_size_MHz": 0.19, "highest_NQR_line_MHz": 0.144}, "Te": {"Vzz_1e21_V_per_m2": 7.65, "asymmetry": 0.84}, "S": {"Vzz_1e21_V_per_m2": -15.1, "asymmetry": 0.9, "isotope": "33S", "quadrupole_coupling_size_MHz": 25.3, "highest_NQR_line_MHz": 14.3}, "Br1": {"Vzz_1e21_V_per_m2": 53.6, "asymmetry": 0.05, "Vzz_axis": "towards a neighbouring Te", "isotope": "79Br", "quadrupole_coupling_size_MHz": 400, "highest_NQR_line_MHz": 200}, "Br2": {"Vzz_1e21_V_per_m2": -23.8, "asymmetry": 0.03, "Vzz_axis": "at 20° to the line to its nearest atom, an H", "isotope": "79Br", "quadrupole_coupling_size_MHz": 178, "highest_NQR_line_MHz": 88.9}, "Br3": {"Vzz_1e21_V_per_m2": 53.8, "asymmetry": 0.03, "Vzz_axis": "towards a neighbouring Te", "isotope": "79Br", "quadrupole_coupling_size_MHz": 402, "highest_NQR_line_MHz": 201}, "Br4": {"Vzz_1e21_V_per_m2": 48.4, "asymmetry": 0.01, "Vzz_axis": "towards a neighbouring Te", "isotope": "79Br", "quadrupole_coupling_size_MHz": 361, "highest_NQR_line_MHz": 181}}}, "ground_state": {"method": "r²SCAN+rVV10", "program": "dft", "energy_above_hull_meV_per_atom": 19, "magnetic_order": "none"}, "notes_on_the_results": {"notes": ["By Löwdin's projections, Br1's p orbital along the axis of Vzz holds 1.43 electrons, and the two across it 1.94 each on average; Br3's p orbital along the axis of Vzz holds 1.43 electrons, and the two across it 1.93 each on average; Br4's p orbital along the axis of Vzz holds 1.48 electrons, and the two across it 1.94 each on average. These counts move charge from anions to cations, so they compare only between sites with like neighbours, and to about 0.03 electron. In our tests such counts followed large changes of a gradient, but not always those of about 10%.", "Where the asymmetry is near 1, Vzz's sign and axis say little."]}, "run_times": {"this_property": ["r²SCAN+rVV10 single point with electric field gradients (36 atoms, 80 k-points): 19 s on 16 vCPUs (AMD EPYC).", "r²SCAN+rVV10 single point (36 atoms, 80 k-points): 25 s on 16 vCPUs (AMD EPYC).", "Together these used 12 vCPU-minutes."]}}